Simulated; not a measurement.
{"formula": "ScCoSb", "space_group": "F-43m", "property": "Bader charges", "method": {"name": "r²SCAN, with Bader's analysis of the density", "program": "our DFT code", "known_error": "In our tests on over 100 crystals, our DFT code's and VASP's mean charges of an element differed by 0.01 e in the median, and by about 0.3 e at most, in perchlorates, where our DFT code's match a calculation with all the electrons."}, "notes": ["A Bader charge is not an oxidation state: in a salt it's usually smaller, and in an alloy it also counts how the atoms share the space.", "Our own script averages the atoms' charges, and gives any maximum of the density on a bond between two like atoms of a non-metal or metalloid to those atoms.", "Electrons between the atoms, as in an electride, count as an atom's unless the density has a maximum there.", "The values leave out spin–orbit coupling.", "The remaining notes are on the crystal's structure and ground state.", "r²SCAN puts the magnetic metals Cr, Fe and Co too low in energy beside many of their compounds, so one that has been made can seem unstable, most of all where that element is among its competing phases.", "r²SCAN can give a metal moments that are too large, or that the real one lacks, and can choose the wrong order."], "caution": "The crystal's structure or ground state is in some doubt; see the notes after the results.", "structure": {"cell": {"a": 6.1}, "sites": [["Sc", "4a", 0, 0, 0], ["Co", "4c", 0.25, 0.25, 0.25], ["Sb", "4b", 0.5, 0.5, 0.5]], "relaxed_in": "r²SCAN", "starting_structure": "a calculated one from the Open Quantum Materials Database"}, "values": {"mean_charges_e": {"Sc": 1.51, "Co": -0.77, "Sb": -0.73}, "mean_basin_volumes_Å3": {"Sc": 11.3, "Co": 16.8, "Sb": 28.6}}, "ground_state": {"method": "r²SCAN", "program": "our DFT code", "energy_above_hull_meV_per_atom": 129, "magnetic_order": "antiferromagnetic"}, "notes_on_the_results": {"notes": ["The remaining notes are on the crystal's structure and ground state.", "Another structure of this formula, one built by analogy with a form of ScCoP, in space group Pnma, lies 31 meV per atom below the crystal."]}, "run_times": {"this_property": ["Our DFT code, r²SCAN single point with Bader charges (6 atoms, 2,048 k-points, spin-polarised): 60 s on 16 vCPUs (AMD EPYC)."]}}